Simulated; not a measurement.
{"formula": "MnUO4", "space_group": "Imma", "property": "effective masses", "method": {"name": "r²SCAN+U without spin–orbit coupling or phonons, as the bare bands' conductivity masses, averaged over each edge's carriers at 300 K", "program": "The DFT code and BoltzTraP2 26.3.1", "known_error": "We have no test on magnets or on bands as narrow as its electrons', whose masses depend strongly on the functional and the U, and whose real carriers often hop as small polarons."}, "notes": ["A carrier's mass is the harmonic mean over directions.", "The distance to the next band is the least at one k-point, among the states within 0.1 eV of the edge.", "A density-of-states mass is that of one band with both spins which would hold as many carriers.", "The moments are held in their order, which a real crystal may have lost at 300 K. Another order, even of nearly the same energy, can halve or double a heavy mass.", "These masses can depend strongly on the U, and with the same U two codes differed by a quarter in one of our tests. Real carriers in such a crystal may hop as small polarons, which are left out.", "In reality an actinide's 5f bands are much changed by spin–orbit coupling and by correlation, which are left out, so the figures for any edge that is made of them are only a rough guide.", "Coordinates of k are in the reciprocal axes of the conventional cell.", "The remaining notes are on the crystal's structure and ground state.", "In our tests on oxides of divalent Mn or Ni, the gap in r²SCAN with a U was mostly too narrow, by up to 1.8 eV.", "With spin–orbit coupling a gap in r²SCAN+U is usually too narrow, so it needn't be nearer the real one than the gap without.", "r²SCAN+U can choose the wrong magnetic order, or give one to a crystal that really has none."], "caution": "Some of these results are doubtful; see the notes after them.", "values": {"electron_mass_mₑ": 10, "electron_masses_by_direction_mₑ": {"along b": 5.5, "along c": 11, "along a": 40}, "electron_density_of_states_mass_mₑ": 7.3, "effective_density_of_conduction_states_at_300_K_per_cm3": 5e+20, "conduction_bottom_at": "zone-boundary point k = (0, 1, 0)", "distance_to_the_next_conduction_band_of_its_spin_eV": 0.0, "distance_to_the_conduction_bottom_of_the_other_spin_eV": 0.11, "hole_mass_mₑ": 1.4, "hole_masses_by_direction_mₑ": {"along c": 0.79, "along b": 1.7, "along a": 3.2}, "hole_density_of_states_mass_mₑ": 1.8, "effective_density_of_valence_states_at_300_K_per_cm3": 6e+19, "valence_top_at": "zone-boundary point k = (0.5, 0, 0.5)", "distance_to_the_next_valence_band_of_its_spin_eV": 0.31, "distance_to_the_valence_top_of_the_other_spin_eV": 1.47}, "structure": {"cell": {"a": 6.649, "b": 7.007, "c": 6.726}, "sites": [["Mn", "4a", 0, 0, 0], ["U", "4e", 0, 0.25, 0.4823], ["O", "8h", 0, 0.0137, 0.6907], ["O", "8i", 0.2063, 0.25, 0.0188]], "relaxed_in": "r²SCAN+U (U = 1.7 eV on Mn and 1 eV on uranium)", "starting_structure": "a measured one from the Crystallography Open Database"}, "ground_state": {"method": "r²SCAN+U", "program": "dft", "energy_above_hull_meV_per_atom": 17, "magnetic_order": "ferromagnetic"}, "notes_on_the_results": {"notes": ["The gap of these bands, 0.90 eV, is well under HSE06's, 1.95, so their edges may be other states than the real ones, or have other shapes."]}, "run_times": {"this_property": ["r²SCAN+U single point with band energies, 5 runs (12 atoms, 256 k-points, spin-polarised): from 17 s (bands at 64 k-points) to 35 s (bands at 320 k-points) on 16 vCPUs (AMD EPYC), summing to 2.4 min.", "BoltzTraP2, band interpolation and Boltzmann transport (12 atoms, 12 bands, 569 irreducible k-points): 14 s on 4 vCPUs (Intel Xeon).", "Together these used 39 vCPU-minutes."]}}